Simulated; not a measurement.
{"formula": "SrO", "space_group": "Fm-3m", "property": "relaxed structure and ground state", "method": {"name": "r²SCAN+D3", "program": "dft", "in_general": "The crystal is relaxed with density functional theory in a plane-wave PAW code, using r²SCAN+D3, with spin. That is r²SCAN, a meta-GGA functional, with the D3(BJ) correction for dispersion forces. DFT starts from a learned potential's guess (PET-MAD or PET-OMat) where that lies near the starting structure, and from the starting structure too where the guess goes far. A few collinear magnetic orders are tried wherever a moment survives, and the relaxation keeps the starting symmetry unless such an order lowers it. All this is at 0 K, for perfectly ordered crystals, without zero-point energy, spin–orbit coupling or a Hubbard U. D3 adds an attraction between pairs of atoms, whose strength goes by their elements and their numbers of neighbours. It is used with Becke–Johnson damping and without its three-body term. D4 has one, but its pair terms differ too, since they depend on charges and have other fitted numbers. In the binding between layers, chains or molecules, that difference outweighed the triples in about half of 38 crystals that we compared. For some elements the pairs' strength can change abruptly with the number of neighbours, which put steps of up to 75 meV per atom in the energies of their measured crystals as we scaled the cells. Such steps turned up with Cr, Mn, Fe, Co, Ni, Ge, Mo, Tc, Ru, Pd, In, Sn, W, Re, Tl and Pb, though seldom with some of them."}, "values": {"volume_Å3_per_atom": 16.97, "density_g_per_cm3": 5.07, "formation_energy_eV_per_atom": -3.048, "band_gap_eV": 3.79, "least_direct_gap_eV": 3.87, "magnetic_order": "none"}, "structure": {"cell": {"a": 5.139}, "sites": [["Sr", "4a", 0, 0, 0], ["O", "4b", 0.5, 0.5, 0.5]], "relaxed_in": "r²SCAN+D3", "starting_structure": "a measured one from the Crystallography Open Database", "before_relaxation": {"space_group": "Fm-3m", "cell": {"a": 5.143}, "sites": [["Sr", "4a", 0, 0, 0], ["O", "4b", 0.5, 0.5, 0.5]]}}, "measured": ["Measured at 298 K: a = 5.161 Å (Verbraeken et al., Journal of Materials Chemistry, 2009; COD 7200689). The relaxed volume is 1.3% smaller.", "The calculation began from the structure of COD 7102430 (Hayward, Chemical Communications, 2004, doi:10.1039/b312792c)."], "notes_on_the_results": {"notes": ["Relaxed SrO: space group Fm-3m, 2 atoms in the primitive cell, 16.97 Å³ per atom, 5.07 g/cm³", "Neighbours: Sr has 6 O at 2.57 Å [SrO₆ octahedron]. O has 6 Sr at 2.57 Å. The shortest Sr–Sr distance is 3.63 Å.", "Formation energy: −3.048 eV per atom, from fcc Sr (space group Fm-3m, ferromagnetic in r²SCAN+D3, unlike the real metal; the moments lower it by about 8 meV per atom) and O₂ molecules.", "Magnetism: no moments survive from a start with parallel spins.", "Band gap (r²SCAN+D3): 3.79 eV, indirect, from Γ to X. The least direct gap is 3.87 eV, at X."]}, "run_times": {"this_calculation": ["r²SCAN+D3 single point, 2 runs (2 atoms): 1 s (10×10×10 k-mesh) and 2 s (7×7×7 k-mesh, spin-polarised) on 4 vCPUs (Intel Xeon).", "r²SCAN+D3 relaxation (2 atoms, 7×7×7 k-mesh, 5 steps): 3 s on 4 vCPUs (Intel Xeon).", "r²SCAN+D3 single point with band energies, 2 runs (2 atoms, 7×7×7 k-mesh): 1 s (bands at 72 k-points) and 1 s (bands at 5 k-points) on 4 vCPUs (Intel Xeon).", "s-dftd3, D3 dispersion energies at several volumes (2 atoms): 1 s on 4 vCPUs (AMD EPYC).", "Together these used 36 vCPU-seconds."]}}